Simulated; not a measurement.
{"formula": "C2H2F3KO4S", "space_group": "P2_1/c", "property": "surface energy and band edges", "of": {"face": "(1 0 1)", "termination": "F (out of KHSF), with C (out of COF) at 1.33 Å, half a plane of F at 1.57 Å, OF (out of COF) at 1.69 Å, H at 1.85 Å, C at 2.10 Å, 2 O at 2.20 Å, O at 2.54 Å, KHSF at 2.90 Å, KHS (out of KHSF) at 3.17 Å and O at 3.51 Å beneath it as cut"}, "method": {"name": "r²SCAN+rVV10 on a slab, with HSE06 for the band edges that are marked so", "program": "dft", "known_error": "In our tests on ten faces, ionisation energies were on average 0.4 eV off in HSE06 and 0.8 in r²SCAN, and up to 1.1 and 1.7 too low (MgO), and seven faces' affinities 0.3 and 0.4 eV off on average, and up to 0.9 and 1.2; the surface energy is untested."}, "notes": ["The band edges are the crystal's own, and leave out the face's states in the gap.", "Layers, chains or molecules can stay where the learned potential left them, with forces under the limit, so the outer atoms' moves are unsure.", "The cut isn't flat, but goes round some atoms.", "The cut breaks 5.2 K–O (2.67 to 3.21 Å) bonds per nm², for the two new faces together.", "The slab is bare and stoichiometric. A learned potential (PET-OMat) chose its cut and starting positions, from which r²SCAN+rVV10 relaxed it, with its middle held. A reconstruction may have been missed.", "The remaining notes are on the crystal's structure and ground state.", "The gap in r²SCAN+rVV10 is typically 20 to 30% too narrow, by our tests."], "caution": "Some of these results are doubtful; see the notes after them.", "values": {"surface_energy_J_per_m2": 0.16, "ionisation_energy_eV": 7.49, "electron_affinity_eV": 0.98, "ionisation_energy_hse06_eV": 8.37, "electron_affinity_hse06_eV": 0.63, "gap_at_face_eV": 6.28, "filled_surface_states_above_valence_top_eV": 0.23, "tensile_surface_stress_averaged_over_directions_N_per_m": 0.1, "outer_atoms_move_out_from_slab_middle_A": {"F": -0.5}}, "structure": {"cell": {"a": 11.562, "b": 6.97, "c": 8.917, "beta": 107.25}, "sites": [["K", "4e", 0.0681, 0.1679, 0.2109], ["H", "4e", 0.261, 0.6359, 0.466], ["H", "4e", 0.4049, 0.7477, 0.543], ["C", "4e", 0.3331, 0.6698, 0.5729], ["C", "4e", 0.3836, 0.0163, 0.1518], ["O", "4e", 0.076, 0.6851, 0.5931], ["O", "4e", 0.1444, 0.5273, 0.2478], ["O", "4e", 0.1418, 0.5411, 0.9724], ["O", "4e", 0.2909, 0.7191, 0.1809], ["S", "4e", 0.153, 0.6447, 0.117], ["F", "4e", 0.2993, 0.1191, 0.1949], ["F", "4e", 0.4225, 0.1262, 0.0532], ["F", "4e", 0.4763, -0.0107, 0.2823]], "relaxed_in": "r²SCAN+rVV10", "starting_structure": "a measured one from the Crystallography Open Database", "slab": {"atoms": 156, "thickness_A": 17.8, "surface_cell": {"a": 6.97, "b": 16.56, "gamma": 90.0}}}, "ground_state": {"method": "r²SCAN+rVV10", "program": "dft", "energy_above_hull_meV_per_atom": 221, "magnetic_order": "none"}, "notes_on_the_results": {"notes": ["The gap is wider than any in our tests, so the band edges may be off by more than in those.", "The remaining notes are on the crystal's structure and ground state.", "Its volume ends 5% smaller than in the measured structure from which it began. The calculation leaves out thermal and zero-point expansion."]}, "run_times": {"this_property": ["The learned potential PET-OMat, first guess at the structure, which DFT may not use (52 atoms): 26 s on 4 vCPUs (AMD EPYC).", "The learned potential PET-OMat, screening and relaxations of candidate slabs, 4 runs: from 4.1 min (at most 128 atoms, 1 face) to 14 min (at most 200 atoms, 5 faces) on 16 vCPUs, summing to 39 min.", "r²SCAN+rVV10 relaxation in a fixed cell, 5 runs (cell with vacuum): from 52 s (104 atoms, 6 k-points, 12 steps) to 3.7 min (52 atoms, 6 k-points, 21 steps) on 16 vCPUs, summing to 12 min.", "r²SCAN+rVV10 single point, 10 runs: from 17 s (52 atoms, 4 k-points, cell with vacuum) to 2.5 min (156 atoms, 6 k-points, cell with vacuum) on 16 vCPUs, summing to 7.2 min.", "r²SCAN+rVV10 single point with band energies, 4 runs: from 6 s (52 atoms, 12 k-points, bands at 1 k-point) to 3.2 min (156 atoms, 6 k-points, bands at 17 k-points, cell with vacuum) on 16 vCPUs, summing to 4.3 min.", "HSE06 single point with band energies (52 atoms, 8 k-points, bands at 1 k-point): 39 s on 16 vCPUs (AMD EPYC).", "HSE06 single point, 2 runs (cell with vacuum): 76 s (52 atoms, 4 k-points) and 97 s (104 atoms, 2 k-points) on 16 vCPUs (Intel Xeon).", "Together these used 18 vCPU-hours.", "These runs were for 3 cuts of its faces together."]}}